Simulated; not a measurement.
{"formula": "Sr5NbN4F2", "space_group": "Amm2", "property": "Bader charges", "method": {"name": "r²SCAN, with Bader's analysis of the density", "program": "our DFT code", "known_error": "In our tests on over 100 crystals, our DFT code's and VASP's mean charges of an element differed by 0.01 e in the median, and by about 0.3 e at most, in perchlorates, where our DFT code's match a calculation with all the electrons."}, "notes": ["A Bader charge is not an oxidation state: in a salt it's usually smaller, and in an alloy it also counts how the atoms share the space.", "Our own script averages the atoms' charges, and gives any maximum of the density on a bond between two like atoms of a non-metal or metalloid to those atoms.", "The remaining notes are on the crystal's structure and ground state.", "r²SCAN can choose the wrong magnetic order, or give one to a crystal that really has none."], "caution": "Some of these results are doubtful; see the notes after them.", "values": {"mean_charges_e": {"Sr": 1.44, "Nb": 2.24, "N": -1.82, "F": null}, "mean_basin_volumes_Å3": {"Sr": 19.2, "Nb": 12.6, "N": 20.0, "F": null}, "electrons_outside_the_atoms_per_formula_unit": null}, "structure": {"cell": {"a": 7.379, "b": 10.075, "c": 6.094}, "sites": [["Sr", "2a", 0, 0, 0], ["Sr", "8f", 0.2716, 0.1768, 0.4974], ["Nb", "2b", 0.5, 0, 0.0069], ["N", "4c", 0.2867, 0, 0.1982], ["N", "4e", 0.5, 0.1602, 0.8193], ["F", "4d", 0, 0.2267, 0.7985]], "relaxed_in": "r²SCAN", "starting_structure": "a calculated one from the Alexandria database"}, "ground_state": {"method": "r²SCAN", "program": "our DFT code", "energy_above_hull_meV_per_atom": 72, "magnetic_order": "antiferromagnetic"}, "notes_on_the_results": {"notes": ["The density has maxima away from the nuclei, whose electrons belong to no atom.", "Some are so faint that a small change of the density could remove them. F has −0.90 e with them and about −1.02 without, so its charge is not settled.", "For the same reason we give no value for the electrons outside the atoms or F's mean volume.", "The basins leave out 3% of the cell, where the density is under 0.001 electrons per bohr³ or belongs to no atom.", "The remaining notes are on the crystal's structure and ground state.", "Each spin is spread over several atoms or lies between them. The spin density's absolute value adds up to 0.93 μB per formula unit, and the moments within atomic spheres, without their signs, to 0.15. The state that counts as parallel spins has a net moment of 1.00 μB per formula unit."]}, "run_times": {"this_property": ["Our DFT code, r²SCAN single point with Bader charges (24 atoms, 90 k-points, spin-polarised): 4.2 min on 4 vCPUs (Intel Xeon)."]}}